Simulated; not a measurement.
{"formula": "Na3LiHf2O6", "space_group": "C2/m", "property": "refractive index and optical absorption", "method": {"name": "r²SCAN by independent particles, moved to HSE06's gap, without excitons, local fields, phonons or spin–orbit coupling", "program": "dft", "known_error": "In our tests on 54 crystals with direct gaps over 1.2 eV, it missed the refractive index measured below the gap by 3% on average, while Abbe numbers were about a quarter too high, and absorption near the edge was often only half the measured."}, "notes": ["The onsets share the error of HSE06's gap. In our tests on 19 crystals other than halides to which it gave over 6 eV, HSE06 missed the measured gap, mostly an edge of absorption, by 0.65 eV on average, and was usually too narrow.", "Coordinates of k are in the reciprocal axes of the conventional cell.", "The remaining notes are on the crystal's structure and ground state.", "The gap in r²SCAN is typically 20 to 30% too narrow, by our tests."], "structure": {"cell": {"a": 5.485, "b": 9.483, "c": 5.713, "beta": 108.71}, "sites": [["Na", "2a", 0, 0, 0], ["Na", "4g", 0, 0.3431, 0], ["Li", "2d", 0, 0.5, 0.5], ["Hf", "4h", 0, 0.1675, 0.5], ["O", "4i", 0.2127, 0, 0.7097], ["O", "8j", 0.2491, 0.3211, 0.7096]], "relaxed_in": "r²SCAN", "starting_structure": "a calculated one from the Alexandria database"}, "values": {"refractive_index_at_long_wavelengths": 1.81, "electronic_permittivity": 3.28, "refractive_index_at_589_nm": 1.84, "refractive_index_at_589_nm_by_polarisation": {"perpendicular to the ab plane": 1.79, "along b": 1.86, "along a": 1.86}, "birefringence_at_long_wavelengths": 0.067, "birefringence_at_589_nm": 0.072, "abbe_number": 47, "onset_of_direct_absorption_at_1_per_μm_eV": 6.83, "onset_above_band_gap_eV": 0.3, "onset_of_direct_absorption_at_10_per_μm_eV": 7.1, "direct_absorption_at_589_nm_per_μm": 0, "efficiency_of_an_ideal_solar_cell_0.5_μm_thick_by_direct_absorption_percent": 0.0}, "ground_state": {"method": "r²SCAN", "program": "dft", "energy_above_hull_meV_per_atom": 4, "magnetic_order": "none"}, "notes_on_the_results": {"notes": ["Every transition is moved up by 1.10 eV, which makes the least direct gap 6.60 eV, as in HSE06. The band gap in HSE06 is 6.53 eV, and without phonons nothing is absorbed between the two.", "The transition across r²SCAN's least direct gap, at the zone-boundary point k = (0, 1, 0), is forbidden or nearly so: its Kane energy 2|p|²/m is under 0.01 eV. The first transition at that point whose mean Kane energy is 1 eV or more lies 0.63 eV higher.", "The polarisations' onsets lie close together: their spread, from where one reaches 1 per μm to where all do, is 0.04 eV.", "Up to 14 eV, the mean ε₂, smoothed by 0.1 eV, has peaks of 6.4 at 7.6 eV, 4.2 at 9.3 eV, 3.6 at 11.1 eV and 4.1 at 13.2 eV.", "Spin–orbit coupling, which is left out, narrows the band gap by 0.06 eV, but hardly changes the least direct one."]}, "run_times": {"this_property": ["HSE06 single point with band energies (12 atoms, 36 k-points, bands at 3 k-points): 16 s on 16 vCPUs (Intel Xeon).", "r²SCAN single point with independent-particle optics (12 atoms, 5×5×5 k-mesh, 102 bands, k·p interpolation between the k-points): 2.0 min on 4 vCPUs (Intel Xeon).", "r²SCAN single point with independent-particle optics (12 atoms, 5×5×5 k-mesh, 1 k-point for the optics, 32 empty bands): 13 s on 4 vCPUs (AMD EPYC).", "Together these used 13 vCPU-minutes."]}}